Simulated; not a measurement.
{"series": "Capture at the levels of Na_Hf in monoclinic HfO₂", "what_changes": "the charge", "about": "These values are gathered from the members' own records, and the series may have further members that aren't given here. A pair of members is compared in the methods that have both. The methods disagree on it if two put it in opposite orders, each by more than any stated margin, and it's otherwise too close to tell if one is within that margin. Signs are counted likewise. A percentage is null where the mean size is within the margin. Agreement between methods doesn't show that they're right.", "quantities": [{"quantity": "the level above the valence band, in eV", "methods_and_checks": ["DFT, in supercells of 120 to 224 sites, with the screened hybrid HSE06, r²SCAN with 1/ε∞ of exact exchange (DD-r²SCAN), the middle-range hybrid HISS and plain r²SCAN. Each has its own band edges and its own curves, along the line between the two charges' minima. A small v is a vacancy. HSE06's levels passed their lab check, missing 55 measured ones, mostly in Si, Ge and GaN, by 0.13 eV on average (10% of the gap), while HISS's and r²SCAN's failed it. HSE06's differences within a host missed by 0.14 eV, nearly their own mean size, its only three in oxides were about 0.4 eV too shallow, and no gate oxide or silicon nitride was checked."], "members": [{"member": "(+2/+1)", "note": "Its own record has further notes. It's outside the gap in r²SCAN. The search for starts, in HSE06 or r²SCAN, met a state well under its own lowest Na_Hf(+1), at this charge or another, in which the host had rearranged further or another defect had formed. That state wasn't taken as a start.", "HSE06": 0.42, "HISS": 0.87, "r²SCAN": -0.21}, {"member": "(+1/0)", "note": "Its own record has further notes. It's outside the gap in r²SCAN. The search for starts, in HSE06 or r²SCAN, met a state well under its own lowest Na_Hf(+1), at this charge or another, in which the host had rearranged further or another defect had formed. That state wasn't taken as a start.", "HSE06": 0.62, "DD-r²SCAN": 1.07, "HISS": 1.11, "r²SCAN": -0.03}, {"member": "(-1/-2)", "note": "-2 is never the stable charge. Its own record has further notes.", "HSE06": 1.69, "DD-r²SCAN": 1.9, "HISS": 2.16, "r²SCAN": 0.72}, {"member": "(-2/-3)", "note": "-2 is never the stable charge.", "HSE06": 1.38, "DD-r²SCAN": 1.86, "HISS": 1.93, "r²SCAN": 0.67}]}, {"quantity": "the mean of the two charges' relaxation energies, in eV", "methods_and_checks": ["DFT, in supercells of 120 to 224 sites, with the screened hybrid HSE06, r²SCAN with 1/ε∞ of exact exchange (DD-r²SCAN), the middle-range hybrid HISS and plain r²SCAN. Each has its own band edges and its own curves, along the line between the two charges' minima. A small v is a vacancy. These missed their lab check: 20 in HSE06, mostly in GaN, were too large by 0.17 eV on average (53% of their mean), as an offset and not a factor, though changes within a host were good to 28%."], "members": [{"member": "(+2/+1)", "note": "Its own record has further notes. HSE06's, DD-r²SCAN's, HISS's and r²SCAN's rest on an extended curve.", "HSE06": 1.31, "DD-r²SCAN": 1.32, "HISS": 1.43}, {"member": "(+1/0)", "note": "Its own record has further notes. HSE06's, DD-r²SCAN's, HISS's and r²SCAN's rest on an extended curve.", "DD-r²SCAN": 1.49, "HISS": 1.6}, {"member": "(-1/-2)", "note": "-2 is never the stable charge. Its own record has further notes. HSE06's, DD-r²SCAN's and r²SCAN's rest on an extended curve. In r²SCAN the relaxation energy of Na_Hf(-1) is from a calculated point that the curves leave out, where the carrier has partly spread.", "HSE06": 3.56, "DD-r²SCAN": 3.73, "HISS": 4.08}, {"member": "(-2/-3)", "note": "-2 is never the stable charge. HSE06's and r²SCAN's rest on an extended curve.", "HSE06": 1.5, "DD-r²SCAN": 1.49, "HISS": 1.64}]}, {"quantity": "the classical barrier to capturing an electron, in eV, where the level is in the gap and the curves give one under 2.5", "methods_and_checks": ["DFT, in supercells of 120 to 224 sites, with the screened hybrid HSE06, r²SCAN with 1/ε∞ of exact exchange (DD-r²SCAN), the middle-range hybrid HISS and plain r²SCAN. Each has its own band edges and its own curves, along the line between the two charges' minima. A small v is a vacancy. These missed their lab check: half of 16 in HSE06 were 0.12 to 2.3 eV where the measured activation energy is under 0.09, so a high one doesn't show that the real capture is slow."], "members": [{"member": "(+2/+1)", "note": "Its own record has further notes. HSE06's is over 2.5."}, {"member": "(+1/0)", "note": "Its own record has further notes. HSE06's is over 2.5."}, {"member": "(-1/-2)", "note": "-2 is never the stable charge. Its own record has further notes. HSE06's, DD-r²SCAN's, HISS's and r²SCAN's rest on an extended curve.", "HSE06": 0.06, "DD-r²SCAN": 0.02, "HISS": 0.09, "r²SCAN": 0.04}, {"member": "(-2/-3)", "note": "-2 is never the stable charge."}]}, {"quantity": "the classical barrier to capturing a hole, in eV, where the level is in the gap and the curves give one under 2.5", "methods_and_checks": ["DFT, in supercells of 120 to 224 sites, with the screened hybrid HSE06, r²SCAN with 1/ε∞ of exact exchange (DD-r²SCAN), the middle-range hybrid HISS and plain r²SCAN. Each has its own band edges and its own curves, along the line between the two charges' minima. A small v is a vacancy. These missed their lab check: half of 16 in HSE06 were 0.12 to 2.3 eV where the measured activation energy is under 0.09, so a high one doesn't show that the real capture is slow."], "members": [{"member": "(+2/+1)", "note": "Its own record has further notes. DD-r²SCAN's and HISS's rest on an extended curve.", "DD-r²SCAN": 0.03, "HISS": 0.05}, {"member": "(+1/0)", "note": "Its own record has further notes. HSE06's, DD-r²SCAN's and HISS's rest on an extended curve.", "DD-r²SCAN": 0.02, "HISS": 0.03}, {"member": "(-1/-2)", "note": "-2 is never the stable charge. Its own record has further notes. HSE06's, DD-r²SCAN's and r²SCAN's rest on an extended curve."}, {"member": "(-2/-3)", "note": "-2 is never the stable charge. HSE06's, DD-r²SCAN's, HISS's and r²SCAN's rest on an extended curve.", "HSE06": 0.0, "DD-r²SCAN": 0.03, "HISS": 0.04, "r²SCAN": 0.02}]}]}